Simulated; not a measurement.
{"formula": "HgPdRh2O6", "space_group": "Cmmm", "property": "orbital make-up of the electronic states", "method": {"name": "r²SCAN, with Löwdin's projections of the states", "program": "our DFT code", "known_error": "In our tests on 61 crystals, our DFT code and VASP agreed within 0.05 eV on a centre and 1 point on a share nine times in ten, but another choice of orbitals often changes a share by 10 to 60% of itself, and typically moves a centre by 0.1 eV, or by 0.3 for an early metal's d and 0.7 for a metal's p."}, "notes": ["Our DFT code projects the states on free atoms' orbitals, made orthogonal by Löwdin's method, and our own script averages over energy, so counts and shares are approximate.", "A shell's centre is the mean energy of the middle 80% of its filled states, over all its element's atoms, and its marks are the means around their 10% and 90% points. Its count includes its share of the bonds, so a formally empty shell has one too.", "What a shell has below the lowest energy that is counted, as in the 2s bands of N, O and F, is left out, so its count can be short.", "Energies are from the Fermi level, and states are counted down to −12 eV, or −17 for Hg 5d. A shell may have gaps between its marks, so its centre is a mean and needn't be a level. Weight in a distant band can pull a mark far out, and the centre too.", "Densities of states are of both spins, and are converged to about 5%, except beside narrow peaks and in dips. Those at the Fermi level are averaged over about 0.1 eV, so beside a steep edge they take in its tail.", "The rest of the states lies in shells that aren't named, such as most elements' outer s, or in no orbital, as between the atoms. Most metals' empty p shells aren't projected on, so their neighbours' counts and shares take in part of that weight.", "These states are calculated without spin–orbit coupling, which would split Hg 5d.", "The remaining notes are on the crystal's structure and ground state.", "Without a U, r²SCAN can turn an insulating oxide or halide with moments into a metal.", "The magnetic orders were compared without spin–orbit coupling, which is strong on Rh, and can change which is lowest.", "r²SCAN can give a metal moments that are too large, or that the real one lacks, and can choose the wrong order."], "structure": {"cell": {"a": 7.184, "b": 10.483, "c": 3.064}, "sites": [["Hg", "2a", 0, 0, 0], ["Pd", "2b", 0.5, 0, 0], ["Rh", "4f", 0.25, 0.25, 0.5], ["O", "4j", 0, 0.1814, 0.5], ["O", "8p", 0.2033, 0.3703, 0]], "relaxed_in": "r²SCAN", "starting_structure": "a calculated one from the Open Quantum Materials Database"}, "values": {"filled_shells": {"Hg 5d": {"electrons_per_atom": 9.9, "centre_eV": -5.64, "lower_mark_eV": -6.9, "upper_mark_eV": -3.4}, "Pd 4d": {"electrons_per_atom": 8.4, "centre_eV": -2.58, "lower_mark_eV": -6.0, "upper_mark_eV": -0.8}, "Rh 4d": {"electrons_per_atom": 7.0, "centre_eV": -3.04, "lower_mark_eV": -6.8, "upper_mark_eV": -0.4}, "O 2p": {"electrons_per_atom": 4.9, "centre_eV": -4.06, "lower_mark_eV": -6.8, "upper_mark_eV": -0.9}}, "states_at_the_fermi_level_per_eV_per_atom": 0.46, "mean_states_per_eV_per_atom_in_ranges_from_the_fermi_level": {"−1.5 to 0 eV": 0.9, "−0.3 to 0 eV": 0.68, "0 to 0.3 eV": 0.4, "0 to 1.5 eV": 0.14}, "shares_at_the_fermi_level_percent": {"Rh 4d": 46, "O 2p": 39, "Pd 4d": 9, "Hg 5d": 1, "the rest": 5}, "states_at_the_fermi_level_per_eV_per_atom_of_its_element": {"Hg 5d": 0.058, "Pd 4d": 0.41, "Rh 4d": 1.05, "O 2p": 0.3}}, "ground_state": {"method": "r²SCAN", "program": "our DFT code", "energy_above_hull_meV_per_atom": 13, "magnetic_order": "ferromagnetic"}, "notes_on_the_results": {"notes": ["Within 1.5 eV of the Fermi level the density of states, per eV and atom and averaged over about 0.1 eV, is highest (1.07) at −0.45 eV. It stays above half of that from −2.73 to −0.03 eV, which reaches beyond those 1.5 eV. Unaveraged, it is under 0.002, as in a gap or a very light band, from about +1.23 to +1.48 eV."]}, "run_times": {"this_property": ["Our DFT code, r²SCAN single point with density of states, 2 runs (10 atoms, 2,541-point k-mesh for the density of states, spin-polarised): 1.8 min (432 k-points) and 2.5 min (1,377 k-points) on 16 vCPUs (Intel Xeon)."]}}